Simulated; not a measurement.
{"formula": "Cs2Pu2O7", "space_group": "C2/m", "property": "band gap", "method": {"name": "HSE06, without phonons or spin–orbit coupling", "program": "dft", "known_error": "We have no test on such magnets, and in our tests on four magnetic dioxides of actinides HSE06 missed the measured gap by 0.3 eV on average."}, "notes": ["HSE06 with spin–orbit coupling isn't set up here for magnets.", "Spin–orbit coupling, which is left out, splits a partly filled f shell, and may change this gap markedly.", "Coordinates of k are in the reciprocal axes of the conventional cell.", "The remaining notes are on the crystal's structure and ground state.", "A partly filled 5f shell has several states in r²SCAN, and a calculation can end in one that is up to 0.1 eV per atom above the lowest, with another gap and another ranking of the magnetic orders.", "r²SCAN puts the filled 5f levels of plutonium too high and the empty ones too low, so the real gap may be much wider than r²SCAN's, as it was by 1.5 to 2 eV in our tests of three dioxides.", "r²SCAN can choose the wrong magnetic order, or give one to a crystal that really has none."], "caution": "The crystal's structure or ground state is in some doubt; see the notes after the results.", "values": {"band_gap_eV": 2.33, "gap_type": "direct", "valence_top_at": "Γ", "conduction_bottom_at": "Γ", "least_direct_gap_eV": 2.33, "band_gap_with_spin_orbit_eV": null}, "structure": {"cell": {"a": 14.283, "b": 4.393, "c": 7.375, "beta": 114.12}, "sites": [["Cs", "4i", 0.4053, 0, 0.6124], ["Pu", "4i", 0.1507, 0, 0.9921], ["O", "2a", 0, 0, 0], ["O", "4i", 0.0927, 0, 0.7229], ["O", "4i", 0.2058, 0, 0.261], ["O", "4i", 0.3122, 0, 0.003]], "relaxed_in": "r²SCAN", "starting_structure": "a guess, made by putting other elements into another crystal's structure, and relaxing or resizing it with learned potentials"}, "ground_state": {"method": "r²SCAN", "program": "dft", "energy_above_hull_meV_per_atom": 0, "band_gap_eV": 0.64, "magnetic_order": "ferromagnetic", "kind_of_order_is_decided_in_this_method": false}, "notes_on_the_results": {"notes": ["Both edges belong to the majority spin.", "The conduction bands are as low at the zone-boundary point k = (0, 0, 0.5), to within 0.01 eV.", "The remaining notes are on the crystal's structure and ground state.", "The ground state's moments on plutonium are the spins alone, without the orbital moments that spin–orbit coupling brings. The real moments on plutonium, and their order, may be quite different, or they may vanish.", "The magnetic order is undecided, since an order that lay near or below parallel spins in rougher runs has no final run on this structure.", "The gap depends on the magnetic order: on the k-points of the final runs in r²SCAN, an order with opposed spins at +12.8 meV per Pu has a gap about 0.3 eV wider than the given order's.", "A distortion to a lower symmetry strains the crystal by up to 0.4% and shifts atoms by up to 0.03 Å, which is averaged out in the structure that is given."]}, "run_times": {"this_property": ["HSE06 single point with band energies, 2 runs (11 atoms, 45 k-points, bands at 10 k-points, spin-polarised): 5.5 to 8.5 min each on 16 vCPUs (AMD EPYC).", "PBEsol+U single point, 2 runs (11 atoms, 12 k-points, spin-polarised): 20 s to 1.9 min each on 4 vCPUs (Intel Xeon).", "PBEsol+U search for the lowest filling of the orbitals (11 atoms, 12 k-points, spin-polarised, light settings): 2.8 min on 4 vCPUs (Intel Xeon).", "Together these used 4.1 vCPU-hours."]}}